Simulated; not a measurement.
{"formula": "CaMnRhGe2", "space_group": "I-4m2", "property": "magnetocrystalline anisotropy and orbital moments", "method": {"name": "r²SCAN with spin–orbit coupling, in the projected form, by second variation, summed by tetrahedra", "program": "dft", "known_error": "On 20 ferromagnetic metals in our tests, given their measured structures and orders, it had the measured easy direction for 16 and the anisotropy constant within a factor of two for 10, but another order can reverse its sign. r²SCAN has no unique form for spins that can tilt. On 60 random magnets with small cells, in the DFT code but with smearing, older PAW data and coarser k-meshes, the spin–orbit part in its multicollinear form, which we trust less, differed from the projected form's by a median of 21%, and had the other sign for 6. In the projected form, second variation came within 10% of self-consistent runs for 56 of the 58 of those that had both."}, "notes": ["In the calculated order, spins are opposed in half of the Mn–Mn pairs at 4.07 Å and in all at 5.76 Å. The real crystal's pattern can be another.", "The anisotropy is for 0 K, and includes the dipolar energy. We haven't tested the orbital moments against measurements.", "The remaining notes are on the crystal's structure and ground state.", "r²SCAN can give a metal moments that are too large, or that the real one lacks, and can choose the wrong order."], "caution": "Some of these results are doubtful; see the notes after them.", "values": {"anisotropy_constant_MJ_per_m3": 0.22, "anisotropy_energy_meV_per_magnetic_atom": 0.12, "easy_axis": "[−0.85 0 1]", "hard_axis": "[1 0 0.12]", "direction_is_clear_of_the_k_point_error": true, "orbital_moments_μB": {"spins along [−0.85 0 1]": {"Mn": 0.018, "Ge": 0.003}, "spins along b": {"Mn": 0.017, "Ge": 0.002}}}, "structure": {"cell": {"a": 4.07, "c": 10.859}, "sites": [["Ca", "2a", 0, 0, 0], ["Mn", "2c", 0, 0.5, 0.25], ["Rh", "2d", 0, 0.5, 0.75], ["Ge", "4e", 0, 0, 0.3816]], "relaxed_in": "r²SCAN", "starting_structure": "a calculated one, made by putting other elements into a structure from the Materials Project or the Crystallography Open Database and relaxing it with the learned potential PET-OMat"}, "ground_state": {"method": "r²SCAN", "program": "dft", "energy_above_hull_meV_per_atom": 32, "magnetic_order": "antiferromagnetic"}, "notes_on_the_results": {"notes": ["Spin–orbit coupling is added to the collinear state by second variation. In r²SCAN the spin moments within atomic spheres are Mn ±3.49; Ge ±0.09 and 0.00 μB.", "The easiest direction is [−0.85 0 1]. Spins along b cost 0.122 meV per magnetic atom more, and along [1 0 0.12], the hardest, 0.247. The barrier between the first two is K = 0.218 MJ/m³, to within about 0.044 from the k-points and how they are summed. The order has less symmetry than the crystal, and this is for the domain whose spins are reversed by the shortest step along a and kept by that along b.", "In meV per magnetic atom, the energy along b less that along [−0.85 0 1] is made of +0.115 from spin–orbit coupling in second variation with smearing, +0.027 from removing the smearing and −0.020 from the dipolar fields between the atoms (without a sample's shape). Half the change in each element's spin–orbit energy is Ca −0.001, Mn +0.278, Rh −0.236, Ge +0.080. That splits what two elements cause together equally between them, and would add up to the first part if second order were exact.", "Orbital moments are means over a site's atoms, projected on orthogonalised (Löwdin) atomic orbitals, in second variation, and positive where parallel to the atom's spin.", "The elements' parts nearly cancel, so second variation may be far off a self-consistent result.", "The dipolar part is summed over the spin density of the run without spin–orbit coupling. It leaves out each atom's field on itself, taking an atom to be all the points that lie nearest to it. With touching spheres as the atoms, it would be −0.019 meV per magnetic atom, in place of −0.020.", "In its projected form, r²SCAN sees the spin density only along the direction that is being tested, so a tilt of the spins away from that direction has no exchange field.", "The finest k-mesh has 1,920 points. The directions' energies are summed on it by tetrahedra, which have no smearing but converge more slowly with the k-mesh. The density, the spin and orbital moments and the elements' shares have a Gaussian smearing of 0.1 eV. The PAW data and the cutoff, of 528 eV, are the defaults of the DFT code.", "The remaining notes are on the crystal's structure and ground state.", "In its magnetic order, a distortion shifts atoms by up to 0.01 Å, which is averaged out in the structure that is given."]}, "run_times": {"this_property": ["r²SCAN single point (10 atoms, 240 k-points, spin-polarised): 18 s on 8 vCPUs (Intel Xeon).", "NumPy and SciPy, dipolar sum over the spin density: 2 s on 8 vCPUs (Intel Xeon).", "r²SCAN single point with force-theorem magnetic anisotropy, continued from the converged state (10 atoms, 240 k-points, 1,920-point k-mesh for the non-self-consistent bands, spin-polarised): 6.0 min on 8 vCPUs (Intel Xeon).", "Together these used 50 vCPU-minutes."]}}